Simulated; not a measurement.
{"formula": "BaCa2Ga2Al3", "space_group": "P6_3/mmc", "property": "Bader charges", "method": {"name": "r²SCAN, with Bader's analysis of the density", "program": "our DFT code", "known_error": "In our tests on over 100 crystals, our DFT code's and VASP's mean charges of an element differed by 0.01 e in the median, and by about 0.3 e at most, in perchlorates, where our DFT code's match a calculation with all the electrons."}, "notes": ["A Bader charge is not an oxidation state: in a salt it's usually smaller, and in an alloy it also counts how the atoms share the space.", "Our own script averages the atoms' charges, and gives any maximum of the density on a bond between two like atoms of a non-metal or metalloid to those atoms.", "Electrons between the atoms, as in an electride, count as an atom's unless the density has a maximum there."], "structure": {"cell": {"a": 5.673, "c": 13.923}, "sites": [["Ba", "2a", 0, 0, 0], ["Ca", "4f", "1/3", "2/3", 0.1261], ["Ga", "4f", "1/3", "2/3", 0.6016], ["Al", "6h", 0.8377, 0.6754, 0.25]], "relaxed_in": "r²SCAN", "starting_structure": "a calculated one, made by putting other elements into a structure from the Materials Project or the Crystallography Open Database and relaxing it with the learned potential PET-OMat"}, "values": {"mean_charges_e": {"Ba": 1.15, "Ca": 1.31, "Ga": -1.76, "Al": -0.08}, "mean_basin_volumes_Å3": {"Ba": 28.9, "Ca": 15.3, "Ga": 34.8, "Al": 21.7}}, "ground_state": {"method": "r²SCAN", "program": "our DFT code", "energy_above_hull_meV_per_atom": 0, "magnetic_order": "none"}, "run_times": {"this_property": ["Our DFT code, r²SCAN single point with Bader charges (16 atoms, 324 k-points): 34 s on 4 vCPUs (AMD EPYC)."]}}